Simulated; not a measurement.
{"formula": "Li3Pd3Zn2", "space_group": "R3m", "property": "relaxed structure and formation energy", "method": {"name": "r²SCAN", "program": "dft", "known_error": "On alloys and other crystals with few anions or none in our tests, it missed measured formation enthalpies by 0.05 eV per atom and volumes by 1.5% on average. Its competing phases and elements may have used any of our builds. Put on one zero, their energies agreed within 0.13 meV per atom in nine of ten, but about one magnetic run in fifty ended in another state."}, "notes": ["A learned potential took the relaxation's first steps, and DFT finished it. No distortion of lower symmetry was looked for, except any that an order of spins or orbitals brings, so the crystal may be unstable against one.", "The hull is built from a list of measured and predicted phases of these elements, in the same method. Most of those were relaxed by a learned potential and then loosely by DFT, which in a few left the potential's cell as it was.", "In our tests the cohesive energies of 22 transition metals missed by 0.4 eV per atom on average, and a compound carries its elements' errors in proportion.", "The states at the Fermi level are averaged over about 0.1 eV.", "A label such as Li1 counts that element's sites, in the structure's order.", "The formation energy is relative to bcc Li, fcc Pd (ferromagnetic in r²SCAN, unlike the real metal; the moments lower that metal by about 10 meV per Pd atom) and hcp Zn.", "Our list of phases has no other structure of this formula, so none was compared."], "values": {"formation_energy_eV_per_atom": -0.495, "energy_above_hull_meV_per_atom": 7, "cohesive_energy_eV_per_atom": 2.99, "band_gap_eV": 0.0, "states_at_fermi_level_per_eV_per_atom": 0.33, "unenhanced_sommerfeld_coefficient_mJ_per_K2_per_mol_of_atoms": 0.78, "density_g_per_cm3": 7.2, "volume_Å3_per_atom": 13.58, "magnetic_order": "none", "dimensions_of_bonding": 3, "is_polar": true, "nearest_neighbours_Å": {"Li–Pd": 2.58, "Pd–Zn": 2.58, "Li–Zn": 2.61}, "neighbours": {"Li1": "7 Pd (1 at 2.58, 3 at 2.59 and 3 at 2.62 Å), 1 Li at 2.63 Å and 6 Zn (3 at 2.98 and 3 at 3.01 Å)", "Li2": "4 Zn at 2.61 Å, 4 Li (3 at 2.61 and 1 at 2.63 Å) and 6 Pd at 3.00 Å", "Li3": "5 Pd (1 at 2.58, 3 at 2.59 and 1 at 2.62 Å), 3 Li at 2.61 Å and 6 Zn (3 at 2.99 and 3 at 3.03 Å)", "Pd1 and Pd3": "4 Zn at 2.59 to 2.61 Å, 7 Li (4 at 2.58 to 2.62 and 3 at 3.00 Å) and 3 Pd at 3.01 Å", "Pd2": "4 Li (1 at 2.58 and 3 at 2.59 Å), 4 Zn (1 at 2.58 and 3 at 2.60 Å) and 6 Pd at 3.01 Å", "Zn1": "7 Pd (4 at 2.60 and 3 at 2.61 Å) and 7 Li (1 at 2.61, 3 at 2.98 and 3 at 2.99 Å)", "Zn2": "5 Pd (1 at 2.58, 3 at 2.59 and 1 at 2.61 Å) and 9 Li (3 at 2.61, 3 at 3.01 and 3 at 3.03 Å)"}, "lowest_mixture_of_other_formulas": [{"formula": "LiPd2Zn", "space_group": "Fm-3m", "share_of_atoms": 0.5, "formation_energy_eV_per_atom": -0.586, "structure_is_from": "the Materials Project"}, {"formula": "Li2PdZn", "space_group": "F-43m", "share_of_atoms": 0.5, "formation_energy_eV_per_atom": -0.419, "structure_is_from": "OQMD"}], "energy_above_that_mixture_meV_per_atom": 7}, "structure": {"cell": {"a": 4.252, "c": 20.814}, "sites": [["Li", "3a", 0, 0, 0], ["Li", "3a", 0, 0, 0.1264], ["Li", "3a", 0, 0, 0.503], ["Pd", "3a", 0, 0, 0.377], ["Pd", "3a", 0, 0, 0.6268], ["Pd", "3a", 0, 0, 0.876], ["Zn", "3a", 0, 0, 0.252], ["Zn", "3a", 0, 0, 0.7507]], "relaxed_in": "r²SCAN", "before_relaxation": {"source": "a guess, made by putting other elements into another crystal's structure, and relaxing or resizing it with learned potentials", "space_group": "R3m", "cell": {"a": 4.262, "c": 20.875}, "sites": [["Li", "3a", 0, 0, 0], ["Li", "3a", 0, 0, 0.1273], ["Li", "3a", 0, 0, 0.5036], ["Pd", "3a", 0, 0, 0.3776], ["Pd", "3a", 0, 0, 0.6269], ["Pd", "3a", 0, 0, 0.8761], ["Zn", "3a", 0, 0, 0.2531], ["Zn", "3a", 0, 0, 0.7507]]}}, "notes_on_the_results": {"notes": ["The relaxed crystal is itself among the listed phases, one built by analogy with a form of Li₃Mg₂Pd₃.", "No lower state came from starting with parallel spins."]}, "run_times": {"relaxation_and_ground_state": ["The learned potential PET-MAD, first guess at the structure, which DFT may not use (8 atoms): 9 s on 4 vCPUs (Intel Xeon).", "r²SCAN single point, 5 runs (8 atoms): from 4 s (338 k-points, light settings) to 8 s (864 k-points) on 4 vCPUs (AMD EPYC), summing to 31 s.", "r²SCAN relaxation (8 atoms, 392 k-points, 5 steps): 8 s on 4 vCPUs (AMD EPYC).", "r²SCAN relaxation (8 atoms, 864 k-points, 4 steps): 11 s on 16 vCPUs (Intel Xeon).", "r²SCAN single point with band energies (8 atoms, 500 k-points, bands at 213 k-points): 12 s on 16 vCPUs (Intel Xeon).", "Together these used 9.3 vCPU-minutes."]}}